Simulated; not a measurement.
{"formula": "Pd5PbP", "space_group": "P4/mmm", "property": "relaxed structure and formation energy", "method": {"name": "r²SCAN", "program": "our DFT code", "known_error": "On alloys and other crystals with few anions or none in our tests, it missed measured formation enthalpies by 0.05 eV per atom and volumes by 1.5% on average. Its competing phases and elements may have used any of our builds. Put on one zero, their energies agreed within 0.13 meV per atom in nine of ten, but about one magnetic run in fifty ended in another state."}, "notes": ["A learned potential took the relaxation's first steps, and DFT finished it. No distortion of lower symmetry was looked for, except any that an order of spins or orbitals brings, so the crystal may be unstable against one.", "The values with spin–orbit coupling rest on a further run, with no atom moved. All the others leave it out. In our tests on six compounds, our DFT code and VASP differed by 0.01 eV per atom on average in the coupling's effect on the formation energy.", "The hull is built from a list of measured and predicted phases of these elements, in the same method. Most of those were relaxed by a learned potential and then loosely by DFT, which in a few left the potential's cell as it was.", "In our tests the cohesive energies of 22 transition metals missed by 0.4 eV per atom on average, and a compound carries its elements' errors in proportion.", "Without spin–orbit coupling, which lowers free atoms of Tl, Pb, Bi and Po, the cohesive energy is too high.", "The states at the Fermi level are averaged over about 0.1 eV.", "A label such as Pd1 counts that element's sites, in the structure's order.", "The formation energy is relative to fcc Pd (ferromagnetic in r²SCAN, unlike the real metal; the moments lower that metal by about 10 meV per Pd atom), fcc Pb and black P (measured enthalpies usually start from red P or else from white P, which lies higher).", "Our list of phases has no other structure of this formula, so none was compared."], "values": {"formation_energy_eV_per_atom": -0.443, "energy_above_hull_meV_per_atom": 0, "cohesive_energy_eV_per_atom": 4.26, "band_gap_eV": 0.0, "states_at_fermi_level_per_eV_per_atom": 0.37, "unenhanced_sommerfeld_coefficient_mJ_per_K2_per_mol_of_atoms": 0.87, "density_g_per_cm3": 11.34, "volume_Å3_per_atom": 16.12, "magnetic_order": "none", "formation_energy_with_spin_orbit_eV_per_atom": -0.428, "band_gap_with_spin_orbit_eV": 0.0, "states_at_fermi_level_with_spin_orbit_per_eV_per_atom": 0.39, "dimensions_of_bonding": 3, "is_polar": false, "nearest_neighbours_Å": {"Pd–P": 2.43, "Pd–Pb": 2.81}, "neighbours": {"Pd1": "4 Pb at 2.81 Å and 8 Pd at 2.95 Å [cuboctahedron]", "Pd2": "2 P at 2.43 Å (110° apart), 7 Pd (1 at 2.78, 4 at 2.81 and 2 at 2.95 Å) and 2 Pb at 2.95 Å", "Pb": "12 Pd (4 at 2.81 and 8 at 2.95 Å) [cuboctahedron]", "P": "8 Pd at 2.43 Å [PPd₈ cube]"}, "shortest_distances_of_other_pairs_Å": {"Pb–Pb": 3.97}, "lowest_mixture_of_other_formulas": [{"formula": "Pd21Pb2P6", "space_group": "Fm-3m", "share_of_atoms": 0.691, "formation_energy_eV_per_atom": -0.498, "structure_is_from": "Alexandria"}, {"formula": "Pd3Pb", "space_group": "Pm-3m", "share_of_atoms": 0.238, "formation_energy_eV_per_atom": -0.317, "structure_is_from": "the Materials Project"}, {"formula": "PdPb", "space_group": "Pnma", "share_of_atoms": 0.071, "formation_energy_eV_per_atom": -0.289, "structure_is_by_analogy": true}], "energy_above_that_mixture_meV_per_atom": -3}, "structure": {"cell": {"a": 3.974, "c": 7.144}, "sites": [["Pd", "1a", 0, 0, 0], ["Pd", "4i", 0, 0.5, 0.3054], ["Pb", "1c", 0.5, 0.5, 0], ["P", "1b", 0, 0, 0.5]], "relaxed_in": "r²SCAN", "before_relaxation": {"source": "a calculated one, made by putting other elements into a structure from the Materials Project or the Crystallography Open Database and relaxing it with the learned potential PET-OMat", "space_group": "P4/mmm", "cell": {"a": 4.007, "c": 7.19}, "sites": [["Pd", "1a", 0, 0, 0], ["Pd", "4i", 0, 0.5, 0.306], ["Pb", "1c", 0.5, 0.5, 0], ["P", "1b", 0, 0, 0.5]]}}, "notes_on_the_results": {"notes": ["The relaxed crystal is itself among the listed phases, one built by analogy with a form of Pd₅SnP.", "No lower state came from starting with parallel spins."]}, "run_times": {"relaxation_and_ground_state": ["The learned potential PET-MAD, first guess at the structure, which DFT may not use (7 atoms): 9 s on 4 vCPUs (AMD EPYC).", "Our DFT code, r²SCAN single point, 4 runs (7 atoms): from 5 s (72 k-points, spin-polarised) to 7 s (294 k-points, spin-polarised, light settings) on 4 vCPUs, summing to 24 s.", "Our DFT code, r²SCAN single point (7 atoms, 810 k-points): 2 s on one H100 GPU.", "Our DFT code, r²SCAN relaxation, 2 runs (7 atoms): 21 s (384 k-points, 5 steps) and 22 s (810 k-points, 4 steps) on 4 vCPUs (Intel Xeon).", "Our DFT code, r²SCAN single point with band energies (7 atoms, 384 k-points, bands at 175 k-points): 11 s on 4 vCPUs (Intel Xeon 6975P-C).", "Our DFT code, r²SCAN single point with density of states (7 atoms, 216 k-points, 1,728-point k-mesh for the density of states): 16 s on 4 vCPUs (Intel Xeon 6975P-C).", "Our DFT code, r²SCAN+SOC single point with density of states (7 atoms, 216 k-points, 1,728-point k-mesh for the density of states): 4 s on one H100 GPU.", "Together these used 6.9 vCPU-minutes and 6 s of an H100."]}}